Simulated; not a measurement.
{"formula": "Y3Sc2S7", "space_group": "Cm", "property": "relaxed structure and formation energy", "method": {"name": "r²SCAN", "program": "dft", "known_error": "On compounds other than oxides and halides in our tests, it missed measured formation enthalpies by 0.06 eV per atom and volumes by 1.6% on average. Its competing phases and elements may have used any of our builds. Put on one zero, their energies agreed within 0.13 meV per atom in nine of ten, but about one magnetic run in fifty ended in another state."}, "notes": ["A learned potential took the relaxation's first steps, and DFT finished it. No distortion of lower symmetry was looked for, except any that an order of spins or orbitals brings, so the crystal may be unstable against one.", "The hull is built from a list of measured and predicted phases of these elements, in the same method. Most of those were relaxed by a learned potential and then loosely by DFT, which in a few left the potential's cell as it was.", "In our tests the cohesive energies of 22 transition metals missed by 0.4 eV per atom on average, and a compound carries its elements' errors in proportion.", "The states at the Fermi level are averaged over about 0.1 eV.", "A label such as Y1 counts that element's sites, in the structure's order.", "The formation energy is relative to hcp Y (ferromagnetic in r²SCAN, unlike the real metal; the moments lower that metal by about 40 meV per Y atom), hcp Sc (ferromagnetic in r²SCAN, unlike the real metal; the moments lower that metal by about 40 meV per Sc atom) and orthorhombic S₈."], "caution": "Some of these results are doubtful; see the notes after them.", "structure": {"cell": {"a": 12.38, "b": 3.736, "c": 11.398, "beta": 104.43}, "sites": [["Y", "2a", 0, 0, 0], ["Y", "2a", 0.1872, 0, 0.7592], ["Y", "2a", 0.5855, 0, 0.383], ["Sc", "2a", 0.7773, 0, 0.156], ["Sc", "2a", 0.8863, 0, 0.5721], ["S", "2a", 0.1541, 0, 0.2216], ["S", "2a", 0.2335, 0, 0.5239], ["S", "2a", 0.3868, 0, 0.0858], ["S", "2a", 0.5386, 0, 0.6223], ["S", "2a", 0.6362, 0, 0.9336], ["S", "2a", 0.8526, 0, 0.7832], ["S", "2a", 0.9198, 0, 0.3609]], "relaxed_in": "r²SCAN", "before_relaxation": {"source": "a guess, made by putting other elements into another crystal's structure, and relaxing or resizing it with learned potentials", "space_group": "Cm", "cell": {"a": 12.408, "b": 3.735, "c": 11.402, "beta": 104.33}, "sites": [["Y", "2a", 0, 0, 0], ["Y", "2a", 0.1877, 0, 0.7615], ["Y", "2a", 0.5837, 0, 0.3828], ["Sc", "2a", 0.774, 0, 0.1558], ["Sc", "2a", 0.8855, 0, 0.5721], ["S", "2a", 0.153, 0, 0.2222], ["S", "2a", 0.2334, 0, 0.5247], ["S", "2a", 0.3845, 0, 0.0845], ["S", "2a", 0.5379, 0, 0.623], ["S", "2a", 0.6349, 0, 0.9339], ["S", "2a", 0.8506, 0, 0.7837], ["S", "2a", 0.92, 0, 0.3605]]}}, "values": {"formation_energy_eV_per_atom": -2.331, "energy_above_hull_meV_per_atom": 6, "cohesive_energy_eV_per_atom": 5.76, "band_gap_eV": 0.0, "states_at_fermi_level_per_eV_per_atom": 0.13, "unenhanced_sommerfeld_coefficient_mJ_per_K2_per_mol_of_atoms": 0.3, "density_g_per_cm3": 3.78, "volume_Å3_per_atom": 21.28, "magnetic_order": "none", "dimensions_of_bonding": 3, "is_polar": true, "nearest_neighbours_Å": {"Sc–S": 2.54, "Y–S": 2.66}, "neighbours": {"Y1": "6 S at 2.66 to 2.76 Å [YS₆ octahedron, angles 85 to 94°]", "Y2": "7 S at 2.73 to 2.91 Å", "Y3": "8 S (7 at 2.74 to 2.93 and 1 at 3.66 Å) [1 more S at 4.21 Å]", "Sc1 and Sc2": "6 S at 2.54 to 2.70 Å [ScS₆ octahedron, angles 85 to 95°]", "S1, S2 and S4": "2 Sc at 2.61 to 2.63 Å and 3 Y at 2.76 to 2.93 Å", "S3": "2 Sc at 2.55 Å and 3 Y (2 at 2.66 and 1 at 3.66 Å)", "S5": "1 Sc at 2.70 Å and 4 Y (2 at 2.75 and 2 at 2.91 Å)", "S6": "1 Sc at 2.54 Å and 3 Y (1 at 2.68 and 2 at 2.73 Å)", "S7": "2 Sc at 2.54 and 2.55 Å and 2 Y at 2.74 Å"}, "shortest_distances_of_other_pairs_Å": {"Y–Sc": 3.63, "Y–Y": 3.74, "Sc–Sc": 3.74}, "lowest_mixture_of_other_formulas": [{"formula": "Y2S3", "space_group": "Ia-3", "share_of_atoms": 0.521, "formation_energy_eV_per_atom": -2.408, "structure_is_by_analogy": true}, {"formula": "Y2Sc3S7", "space_group": "C2/m", "share_of_atoms": 0.25, "formation_energy_eV_per_atom": -2.305, "structure_is_by_analogy": true}, {"formula": "Sc5S6", "space_group": "C2/m", "share_of_atoms": 0.229, "formation_energy_eV_per_atom": -2.213, "structure_is_from": "Alexandria"}], "energy_above_that_mixture_meV_per_atom": 6}, "notes_on_the_results": {"notes": ["Through its 6 S, Y1 shares edges with 5 Y and 3 Sc, and corners with 4 Y (Y–S–Y 114 to 151°) and 3 Sc. Through its 7 S, Y2 shares faces with 2 Y, edges with 3 Y and 3 Sc, and corners with 4 Y and 4 Sc. Through its 8 S, Y3 shares faces with 2 Y, edges with 4 Y and 6 Sc, and corners with 4 Sc. Through its 6 S, Sc1 shares edges with 6 Y and 2 Sc, and corners with 6 Y and 1 Sc (Sc–S–Sc 129°). Through its 6 S, Sc2 shares edges with 6 Y and 2 Sc, and corners with 5 Y and 1 Sc (Sc–S–Sc 129°).", "The Y₂S₃ in the mixture lies 9 meV per atom below a measured form, which is in space group P2_1/m (COD 4030479).", "Learned potentials relaxed some other structures of this formula and put them higher, and DFT didn't calculate them, so one may still be lower. The nearest is in space group C2/m, and is estimated to lie about 10 meV per atom higher.", "The relaxed crystal is itself among the listed phases, one built by analogy with a form of Ho₃Sc₂S₇.", "No lower state came from starting with parallel spins."]}, "run_times": {"relaxation_and_ground_state": ["The learned potential PET-MAD, first guess at the structure, which DFT may not use (12 atoms): 9 s on 4 vCPUs (Intel Xeon).", "r²SCAN single point, 2 runs (12 atoms): 14 s (120 k-points, light settings) and 18 s (48 k-points, spin-polarised) on 4 vCPUs (AMD EPYC).", "r²SCAN single point, 3 runs (12 atoms): from 11 s (120 k-points, spin-polarised, light settings) to 15 s (432 k-points) on 16 vCPUs (AMD EPYC), summing to 38 s.", "r²SCAN relaxation (12 atoms, 160 k-points, 5 steps): 22 s on 16 vCPUs (AMD EPYC).", "r²SCAN single point with band energies (12 atoms, 225 k-points, bands at 262 k-points): 23 s on 16 vCPUs (AMD EPYC).", "Together these used 25 vCPU-minutes."]}}